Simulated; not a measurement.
{"formula": "Cs2MgCl4", "space_group": "Pnma", "property": "lattice thermal conductivity", "of": {"temperature_K": 300}, "method": {"name": "the phonons' Boltzmann equation with three-phonon, four-phonon and isotope scattering, and wave-like tunnelling between branches, on forces from r²SCAN+rVV10", "program": "The DFT code, phono3py 4.13 and FourPhonon 1.3, with our own scripts for the force constants", "known_error": "In our tests near 300 K, some in PBEsol, crystals that were too anharmonic for this method or had imaginary modes came out at 0.3 to 4 times the measured value."}, "notes": ["An element's sites are numbered in the order in which the structure lists them.", "Wavevectors q are in the reciprocal axes of the conventional cell.", "The remaining notes are on the crystal's structure and ground state.", "A real form can lie above another if it is made at high pressure or temperature. DFT can also misrank two forms, as r²SCAN puts rutile above anatase, and hcp Co above bcc.", "The gap of a halide in r²SCAN+rVV10 is typically 25 to 35% too narrow, by our tests."], "caution": "Some of these results are doubtful; see the notes after them.", "structure": {"cell": {"a": 9.783, "b": 7.346, "c": 12.96}, "sites": [["Cs", "4c", 0.0234, 0.25, 0.1749], ["Cs", "4c", 0.3628, 0.25, 0.9046], ["Mg", "4c", 0.2673, 0.25, 0.5776], ["Cl", "4c", 0.0032, 0.25, 0.9015], ["Cl", "4c", 0.1881, 0.25, 0.4087], ["Cl", "8d", 0.1722, -0.0049, 0.6534]], "relaxed_in": "r²SCAN+rVV10", "starting_structure": "a measured one from the Crystallography Open Database"}, "values": {"conductivity_W_per_m_K": null}, "ground_state": {"method": "r²SCAN+rVV10", "program": "dft", "energy_above_hull_meV_per_atom": 30, "magnetic_order": "none"}, "notes_on_the_results": {"notes": ["The conductivity isn't settled, since at 300 K the calculated widths of its phonons are on average 25.7% of their frequencies, counting none as over 100%, and we trust this perturbation theory only up to 8%. Without four-phonon scattering, whose calculated rates are unsure once they are so high, the mean width would be 13.0%. The fitted force constants give no imaginary phonon.", "The solution itself came to 0.21 W/(m K), as a mean over directions. That and the figures below may be far off, and count as no values. In our tests, crystals that were too anharmonic mostly came out at 0.4 to 0.9 times their measured conductivities, but CuI at 4 times. The force constants were fitted to the forces in 50 randomly displaced supercells, with Born charges found by perturbation theory with r²SCAN.", "By direction, the solution came to 0.21 W/(m K) along a, 0.21 along b and 0.20 along c.", "The heat capacity is 1.18 MJ/(m³ K). In displacements as large as classical thermal motion's, the cubic forces are 29% of the harmonic ones. The strongest bonds set that figure, which says little of a loosely held atom. Over all the modes, most of which carry little heat, the phonons' widths are on average 25.7% of their frequencies, and would be 13.0% without four-phonon scattering. Four-phonon collisions make 36% of the scattering of those that carry the heat.", "Half of the heat is carried by phonons below 19 cm⁻¹, and nine tenths below 107, in a spectrum that reaches 408 and whose widest gap runs from 161 to 269. Half is carried by free paths of over 2.0 nm, in modes that hold 0.53% of the heat capacity. Half is carried by phonons that are faster than 1.3 km/s, and half by those that live longer than 1.5 ps. These medians follow whichever modes still carry the heat, so more scattering can raise them.", "By frequency, in steps of 20 cm⁻¹ from zero, the shares of the heat are 52, 19, 9, 3, 5, 3, 1 and 4%, with 3% above 160. By branch, counted from the lowest at each wavevector, the first 6 carry 14, 33, 10, 1, 4 and 3%, and the other 78 together 35%.", "These are the 8 modes with the largest shares of the heat on this mesh of 175 wavevectors, each with its number of equivalent wavevectors, its frequency, speed and lifetime, and their joint share: branch 2 at q = (0, 0, 1/5), ×2, 8 cm⁻¹, 1.5 km/s, 26 ps, 7.6%; branch 2 at q = (0, 1/7, 0), ×2, 10 cm⁻¹, 1.5 km/s, 12 ps, 5.2%; branch 3 at q = (0, 0, 1/5), ×2, 13 cm⁻¹, 2.3 km/s, 7.0 ps, 5.0%; branch 2 at q = (0, 1/7, 1/5), ×4, 12 cm⁻¹, 1.5 km/s, 7.7 ps, 4.9%; branch 1 at q = (1/5, 0, 0), ×2, 10 cm⁻¹, 1.4 km/s, 8.9 ps, 3.5%; branch 2 at q = (1/5, 0, 0), ×2, 10 cm⁻¹, 1.4 km/s, 7.1 ps, 2.9%; branch 2 at q = (1/5, 0, 1/5), ×4, 13 cm⁻¹, 1.4 km/s, 4.5 ps, 2.7%; branch 2 at q = (1/5, 1/7, 1/5), ×8, 18 cm⁻¹, 1.5 km/s, 1.8 ps, 2.3%. The modes nearest Γ also stand for the longer waves that the mesh misses, so their shares, and those of the lowest frequencies, depend on the mesh. The four-phonon rates are sampled at random, so the lifetime and share of a mode that is scattered mostly that way can be far off.", "It would be 20% higher without four-phonon scattering, the same with one isotope of each element, and the same by relaxation times, which treat every collision as resisting the flow. Tunnelling between modes gives 74% of it, or 0.15 W/(m K), which is left out of the shares of the heat above. Our own correction for the longest sound waves, which phono3py's mesh samples poorly, gives 4% of the conductivity. In grains of 100 nm, whose walls scatter every phonon, it is 0.20 W/(m K), or 95% as much. That includes 0.15 W/(m K) of tunnelling, which was calculated again with the walls' scattering added to the modes' widths. Of the heat in those grains, tunnelling aside, half is carried below 21 cm⁻¹ and nine tenths below 110, and the lowest three branches carry 54%. With tunnelling, the conductivity within such a grain is 0.21 W/(m K) along a, 0.21 along b and 0.19 along c. Tunnelling isn't calculated again for the mean values without four-phonon scattering and with one isotope of each element, but is held at 0.15 W/(m K).", "By the fitted force constants, the lowest optical mode at Γ is 22 cm⁻¹, with 72% of its kinetic energy on Cs (58% on Cs2 and 14% on Cs1) and 25% on Cl (13% on Cl3); and the lowest mode of the waves that double the cell, at q = (0, 0, 1/2), is 15 cm⁻¹, moving the atoms mostly along b, with 56% of its kinetic energy on Cs (28% on Cs2 and 27% on Cs1) and 38% on Cl (25% on Cl3). Under 40 cm⁻¹ the fit can be off by tens of cm⁻¹, and can hide a weak instability. A mode can be low because its atoms are heavy, so these shares needn't show which atom is held most loosely.", "At 300 K its phonons are strongly damped. Heat then also shifts their frequencies, which is left out, and can change the value by a third or more.", "A separate calculation of its harmonic spectrum, by frozen waves, found no imaginary mode at its own wavevectors.", "The remaining notes are on the crystal's structure and ground state.", "Another structure of this formula, one built by analogy with a form of Cs₂CaCl₄, in space group I4/mmm, lies 28 meV per atom below the crystal."]}, "run_times": {"this_property": ["Drawing of randomly displaced supercells: 2 s on 4 vCPUs (AMD EPYC).", "r²SCAN+rVV10 single point, 54 runs: from 9 s (84 atoms, 1 k-point) to 37 s (140 atoms, 2 k-points) on 16 vCPUs, summing to 17 min.", "r²SCAN DFPT permittivity and Born charges with their ground state (28 atoms, 12 k-points, further k-points of its own for the field's response): 33 s on 16 vCPUs (AMD EPYC).", "phono3py and FourPhonon, phonon Boltzmann transport with three-phonon scattering and randomly sampled four-phonon processes, after a fit of force constants to given forces (28 atoms, 175 three-phonon q-points): 5.0 min on 16 vCPUs (AMD EPYC).", "Together these used 6.0 vCPU-hours."]}}